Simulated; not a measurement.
{"material": "amorphous SiO₂/largely crystalline HfO₂ with an oxide layer of 75% Dy and 25% Ca", "family": "dipole layers between amorphous silica and largely crystalline hafnia", "design": {"dopant": "Ca", "codopant": "Dy", "share": 75}, "added_cations_1e14_per_cm2": {"Ca": 1.81, "Dy": 5.44}, "method": "Learned potentials made this structure. NEP89 quenched the two films, and PET-MAD relaxed them, and then, with every mass set to 25 u, melted the middle of the stack at 5000 K, held it at 3200 K for 4.5 ps, cooled it to 1400 K in 9 ps and then to 100 K, and relaxed it. r²SCAN in our DFT code at 500 eV (PAW, Γ point, dipole correction) then relaxed it for up to 12 steps, towards 0.12 eV/Å. Atoms tagged 0 stayed where the potentials put them, and those tagged 2 moved as one body. The undoped stacks' and crystalline oxides' values were calculated beforehand in our DFT code, with the same PAW files. A threshold shift is the vacuum step of a blank, which is the same stack with a layer of HfO₂, less this stack's. The learned potential is poor for open 4f shells, so it melted Y in place of Dy, and only the DFT relaxation tells the two apart. There Dy is trivalent, with its 4f electrons held in the core, so their levels are left out of the gap.", "check_against_measurements": "This method missed its check: for six elements, differences between mean shifts were 0.32 V off, where 0.25 was allowed and predicting no change gives 0.44. That supports a large change's direction, and not its size. The other quantities are unchecked. No measured shift was compared for Ca. Measured with Dy alone, in other stacks: about −0.25 V from a 1 nm cap, of which an unknown share reached the interface (Van Elshocht et al., Journal of Vacuum Science and Technology B 27, 209, 2009).", "limits": "There is no silicon channel, gate metal or fixed charge, and the layer was put at the interface by hand. The potentials have no explicit long-range electrostatics. PET-MAD's energies favour large dipoles more than r²SCAN's do, so it probably exaggerates differences between layers. The slab's free faces can set its gap. The melt's height is fixed by an assumed volume for each oxide, which the added thickness mostly repeats.", "note": "This is one small glass. Its step scatters from glass to glass by 0.6 to 1.2 V, depending on the layer, so only the mean of many is a prediction. A state's shares are as our DFT code divides it among the atoms, and another division would give other shares.", "caution": "Some of these results are doubtful; see the notes after them.", "zero_of_the_shifts": "The blank only adds HfO₂ to HfO₂, which should shift nothing, yet its vacuum step lies 0.26 ± 0.05 V from that of the stack with no layer, for an unknown cause. So the zero of these shifts is unsure by about that much, and those from the blank were mostly more negative than the measured ones.", "threshold_shift_of_all_cells_V": {"mean": -0.595, "standard_error": 0.078, "cells": 128, "mean_from_the_stack_with_no_layer": -0.33}, "r2SCAN": {"vacuum_step_hafnia_less_silica_eV": -0.359, "slab_gap_eV": 4.057, "highest_filled_state_shares": {"Si": 0.0, "O": 0.95, "Hf": 0.05, "Ca": 0.0, "Dy": 0.0}, "lowest_empty_state_shares": {"Si": 0.08, "O": 0.57, "Hf": 0.03, "Ca": 0.02, "Dy": 0.3}, "threshold_shift_V": -0.908, "largest_force_left_eV_per_angstrom": 0.062, "dopants": {"Ca": {"effective_coordination_number": 4.25, "oxygen_bond_angstrom": 2.31, "share_of_its_oxygens_on_Si": 0.8, "share_of_its_oxygens_on_Hf": 0.4}, "Dy": {"effective_coordination_number": 4.77, "oxygen_bond_angstrom": 2.238, "share_of_its_oxygens_on_Si": 0.57, "share_of_its_oxygens_on_Hf": 0.38}}, "Si_O_Si_bridges": 41, "oxygens_on_one_Si": 14, "O_O_bonds": 0}, "structure_from_the_learned_potentials": {"cell_angstrom": [10.5, 10.5, 29.0], "elements": "Si O Si O O O O O O Si O O Si O O O Si O O O Si O O O Si O O O O O Si O Si Si Si Si Si Si O O O O O Si Si O O O Si O O Si O Si Si O O Si O Si O O O O Si O O O O O Si O O O O Hf O O O O Hf O O Hf O Hf Hf O O O O O Hf O Hf O Hf O Hf Hf Hf O Hf O Hf O Hf O Hf O O Hf O O Hf O Hf O O O O O O Hf Hf Hf Hf O O O O Hf O O O O O O O O O Hf O O O O O O Ca O Dy O Dy O O Dy O Dy O Dy Ca Dy O", "tags": "1101011001111011100000001111101011110001110010010010100110011011100100011222211212221212111121121112121222112221121122111211122112222222111122121111111111111111111", "positions_angstrom": [[10.424, 4.148, 13.522], [9.584, 3.652, 12.13], [9.562, 9.841, 6.502], [1.227, 8.29, 13.897], [8.583, 8.67, 5.893], [1.987, 1.316, 12.15], [0.121, 7.91, 11.672], [3.155, 3.699, 8.057], [9.185, 4.072, 5.797], [3.839, 6.016, 11.406], [7.782, 7.406, 16.324], [0.367, 0.044, 10.533], [8.126, 7.784, 9.55], [2.905, 9.26, 7.789], [1.867, 8.497, 9.96], [5.717, 3.332, 9.966], [3.078, 9.406, 9.351], [1.441, 1.63, 7.492], [7.373, 2.01, 5.976], [2.531, 6.176, 7.506], [7.741, 3.559, 6.428], [5.068, 5.57, 7.786], [2.299, 7.861, 5.566], [6.284, 1.317, 8.248], [0.37, 9.229, 15.029], [1.375, 2.578, 9.786], [9.554, 8.591, 9.469], [4.486, 4.655, 12.018], [5.481, 9.568, 12.229], [8.574, 0.166, 7.518], [6.861, 7.536, 14.985], [7.752, 3.458, 8.083], [5.553, 8.544, 10.999], [6.929, 2.559, 9.176], [5.499, 3.453, 11.596], [8.26, 2.658, 11.96], [7.122, 0.737, 6.991], [2.515, 6.272, 5.889], [0.587, 4.054, 7.512], [4.563, 8.923, 9.775], [5.075, 2.11, 12.297], [3.411, 5.672, 9.888], [2.121, 0.061, 5.588], [1.067, 1.28, 5.923], [1.089, 7.143, 12.766], [4.037, 5.784, 5.412], [10.129, 0.573, 5.589], [2.923, 0.408, 9.945], [3.575, 5.255, 8.341], [0.416, 9.106, 7.013], [7.027, 3.794, 12.217], [7.108, 8.424, 6.592], [0.205, 5.808, 13.226], [5.492, 5.781, 6.226], [1.964, 9.177, 6.463], [7.175, 8.629, 10.686], [8.291, 1.448, 13.027], [1.657, 3.068, 8.228], [7.347, 8.009, 8.152], [1.596, 1.168, 10.623], [8.259, 6.321, 10.086], [6.373, 9.893, 6.433], [5.094, 7.052, 11.451], [2.542, 6.61, 12.218], [0.346, 8.911, 10.378], [0.985, 2.749, 5.214], [1.237, 5.369, 5.341], [7.964, 2.154, 10.412], [6.233, 7.219, 5.96], [6.572, 4.59, 5.9], [0.334, 4.105, 5.911], [9.242, 4.165, 14.648], [9.413, 6.744, 18.183], [2.318, 8.235, 21.965], [0.555, 3.302, 23.78], [4.067, 7.122, 22.252], [5.812, 5.715, 21.766], [0.565, 1.603, 20.019], [4.081, 9.569, 19.953], [7.571, 0.495, 23.717], [5.773, 0.204, 19.665], [4.063, 3.306, 23.779], [0.561, 0.493, 23.723], [4.06, 1.871, 22.254], [2.404, 1.563, 18.001], [0.567, 7.119, 22.259], [9.307, 5.414, 19.681], [7.558, 3.305, 23.776], [5.739, 1.572, 18.154], [7.457, 9.562, 19.765], [0.607, 6.89, 20.088], [9.193, 1.487, 18.05], [9.309, 4.454, 23.354], [0.518, 4.35, 19.896], [5.847, 5.483, 19.635], [2.305, 0.458, 21.769], [9.277, 0.159, 19.603], [5.748, 6.915, 18.221], [7.583, 2.811, 18.399], [2.309, 4.454, 23.354], [2.32, 0.25, 19.595], [5.81, 2.986, 21.959], [0.621, 8.178, 18.352], [4.059, 5.746, 23.72], [0.557, 1.868, 22.252], [4.073, 8.554, 23.78], [7.626, 8.025, 18.325], [2.374, 6.845, 18.143], [5.812, 4.456, 23.348], [7.566, 8.554, 23.778], [5.817, 8.238, 21.957], [4.032, 8.115, 18.541], [4.019, 1.633, 20.076], [9.31, 5.714, 21.773], [2.277, 5.486, 19.637], [9.284, 9.255, 18.12], [9.32, 9.707, 23.349], [9.32, 8.236, 21.965], [4.124, 4.382, 19.768], [0.579, 9.617, 19.825], [5.971, 4.167, 17.888], [0.571, 8.551, 23.786], [5.645, 9.435, 17.845], [3.992, 2.931, 18.342], [0.531, 2.89, 18.381], [7.562, 1.87, 22.248], [5.82, 9.704, 23.349], [7.599, 6.849, 20.055], [5.878, 6.244, 15.008], [5.814, 0.462, 21.766], [7.558, 5.747, 23.726], [7.566, 7.121, 22.253], [4.063, 0.495, 23.722], [2.308, 2.982, 21.968], [9.315, 0.461, 21.762], [2.303, 5.71, 21.77], [2.393, 9.329, 18.081], [7.533, 4.289, 19.877], [4.04, 6.868, 20.151], [7.545, 1.597, 20.076], [0.561, 5.743, 23.73], [2.318, 9.704, 23.354], [4.166, 3.034, 16.249], [9.309, 2.989, 21.96], [1.187, 3.302, 13.924], [7.788, 7.459, 13.61], [2.242, 4.061, 18.128], [9.39, 9.757, 14.497], [9.63, 6.069, 16.058], [4.007, 0.642, 14.842], [3.867, 0.481, 12.742], [6.432, 9.17, 14.912], [7.725, 9.623, 13.091], [9.244, 4.064, 18.027], [0.334, 8.128, 16.242], [2.26, 1.998, 15.475], [1.042, 0.171, 15.315], [5.669, 0.437, 16.16], [7.253, 2.267, 16.074], [5.904, 4.162, 15.728], [8.288, 5.829, 12.152], [9.346, 1.738, 15.367], [0.425, 2.666, 16.406]]}, "structure_after_r2SCAN": {"cell_angstrom": [10.5, 10.5, 29.0], "elements": "Si O Si O O O O O O Si O O Si O O O Si O O O Si O O O Si O O O O O Si O Si Si Si Si Si Si O O O O O Si Si O O O Si O O Si O Si Si O O Si O Si O O O O Si O O O O O Si O O O O Hf O O O O Hf O O Hf O Hf Hf O O O O O Hf O Hf O Hf O Hf Hf Hf O Hf O Hf O Hf O Hf O O Hf O O Hf O Hf O O O O O O Hf Hf Hf Hf O O O O Hf O O O O O O O O O Hf O O O O O O Ca O Dy O Dy O O Dy O Dy O Dy Ca Dy O", "tags": "1101011001111011100000001111101011110001110010010010100110011011100100011222211212221212111121121112121222112221121122111211122112222222111122121111111111111111111", "positions_angstrom": [[10.386, 4.303, 13.374], [9.537, 3.778, 11.984], [9.562, 9.841, 6.502], [1.3, 8.497, 13.721], [8.583, 8.67, 5.893], [1.912, 1.331, 12.148], [0.074, 7.979, 11.6], [3.155, 3.699, 8.057], [9.185, 4.072, 5.797], [3.814, 6.022, 11.394], [7.66, 7.548, 16.074], [0.342, 0.083, 10.447], [8.14, 7.781, 9.528], [2.905, 9.26, 7.789], [1.843, 8.519, 9.934], [5.671, 3.35, 9.929], [3.073, 9.406, 9.348], [1.441, 1.63, 7.492], [7.373, 2.01, 5.976], [2.531, 6.176, 7.506], [7.741, 3.559, 6.428], [5.068, 5.57, 7.786], [2.299, 7.861, 5.566], [6.284, 1.317, 8.248], [0.322, 9.378, 14.814], [1.383, 2.595, 9.779], [9.538, 8.626, 9.398], [4.418, 4.64, 12.012], [5.428, 9.576, 12.112], [8.574, 0.166, 7.518], [6.736, 7.719, 14.753], [7.752, 3.458, 8.083], [5.542, 8.512, 10.935], [6.898, 2.575, 9.162], [5.442, 3.45, 11.561], [8.233, 2.761, 11.912], [7.122, 0.737, 6.991], [2.515, 6.272, 5.889], [0.587, 4.054, 7.512], [4.549, 8.867, 9.705], [5.032, 2.087, 12.234], [3.388, 5.668, 9.878], [2.121, 0.061, 5.588], [1.067, 1.28, 5.923], [1.081, 7.265, 12.689], [4.037, 5.784, 5.412], [10.129, 0.573, 5.589], [2.919, 0.394, 9.989], [3.575, 5.255, 8.341], [0.416, 9.106, 7.013], [6.953, 3.837, 12.178], [7.108, 8.424, 6.592], [0.152, 5.983, 13.17], [5.492, 5.781, 6.226], [1.964, 9.177, 6.463], [7.162, 8.624, 10.629], [8.281, 1.568, 12.984], [1.657, 3.068, 8.228], [7.347, 8.009, 8.152], [1.568, 1.187, 10.613], [8.285, 6.317, 10.045], [6.373, 9.893, 6.433], [5.104, 7.018, 11.396], [2.528, 6.675, 12.168], [0.32, 8.952, 10.313], [0.985, 2.749, 5.214], [1.237, 5.369, 5.341], [7.924, 2.183, 10.394], [6.233, 7.219, 5.96], [6.572, 4.59, 5.9], [0.334, 4.105, 5.911], [9.165, 4.316, 14.442], [9.29, 7.001, 17.922], [2.188, 8.49, 21.644], [0.425, 3.557, 23.459], [3.937, 7.377, 21.93], [5.682, 5.97, 21.445], [0.419, 1.855, 19.687], [3.955, 9.817, 19.641], [7.441, 0.75, 23.396], [5.65, 0.445, 19.362], [3.933, 3.561, 23.457], [0.431, 0.748, 23.401], [3.931, 2.126, 21.932], [2.276, 1.814, 17.693], [0.437, 7.374, 21.937], [9.175, 5.647, 19.384], [7.429, 3.56, 23.455], [5.616, 1.825, 17.867], [7.339, 9.808, 19.461], [0.496, 7.136, 19.782], [9.055, 1.715, 17.676], [9.179, 4.71, 23.032], [0.401, 4.602, 19.574], [5.713, 5.74, 19.32], [2.175, 0.713, 21.447], [9.148, 0.414, 19.279], [5.62, 7.18, 17.92], [7.45, 3.067, 18.071], [2.179, 4.709, 23.032], [2.186, 0.492, 19.286], [5.681, 3.241, 21.637], [0.495, 8.412, 18.077], [3.929, 6.001, 23.398], [0.427, 2.123, 21.93], [3.943, 8.809, 23.459], [7.509, 8.264, 18.037], [2.257, 7.088, 17.834], [5.682, 4.711, 23.026], [7.436, 8.81, 23.456], [5.687, 8.493, 21.635], [3.9, 8.368, 18.227], [3.885, 1.881, 19.757], [9.18, 5.97, 21.451], [2.164, 5.738, 19.325], [9.156, 9.516, 17.787], [9.19, 9.962, 23.028], [9.19, 8.491, 21.643], [4.006, 4.625, 19.457], [0.436, 9.87, 19.525], [5.828, 4.424, 17.565], [0.442, 8.806, 23.464], [5.533, 9.696, 17.547], [3.872, 3.167, 18.045], [0.436, 3.153, 18.07], [7.432, 2.126, 21.926], [5.69, 9.959, 23.027], [7.466, 7.09, 19.748], [5.72, 6.459, 14.734], [5.684, 0.717, 21.445], [7.428, 6.002, 23.404], [7.437, 7.376, 21.931], [3.934, 0.75, 23.4], [2.178, 3.238, 21.647], [9.185, 0.716, 21.44], [2.173, 5.965, 21.449], [2.252, 9.58, 17.79], [7.395, 4.537, 19.55], [3.908, 7.116, 19.828], [7.442, 1.849, 19.743], [0.431, 5.998, 23.409], [2.188, 9.959, 23.032], [4.06, 3.198, 15.931], [9.179, 3.244, 21.638], [1.216, 3.532, 13.668], [7.681, 7.612, 13.403], [2.136, 4.315, 17.812], [9.357, 9.805, 14.226], [9.512, 6.206, 15.847], [3.85, 0.695, 14.706], [3.798, 0.438, 12.647], [6.379, 9.372, 14.692], [7.695, 9.761, 12.887], [9.128, 4.315, 17.709], [0.251, 8.252, 15.987], [2.162, 2.171, 15.193], [0.88, 0.352, 15.172], [5.592, 0.68, 15.898], [7.135, 2.53, 15.832], [5.762, 4.354, 15.419], [8.188, 5.889, 12.126], [9.244, 1.823, 15.271], [0.336, 2.91, 16.101]]}, "notes_on_the_results": {"known_limit": "Where our DFT code holds a lanthanide's 4f shell in the core, it uses pslibrary's PAW files with an added f projector. That projector was set by agreement with VASP, so a repeat in VASP isn't wholly independent. "}, "run_times": ["melt and quench of 2 cells with the learned potential PET-MAD, 64 runs (163 atoms): 2,611 to 8,496 s each on 4 vCPUs (AMD EPYC, Intel Xeon).", "r²SCAN relaxation in our DFT code, 128 runs (163 atoms): 133 to 1,072 s each on 16 vCPUs (AMD EPYC, Intel Xeon).", "HSE06 single point in our DFT code, 4 runs (163 atoms): 507 to 1,267 s each on 16 vCPUs (AMD EPYC, Intel Xeon)."]}